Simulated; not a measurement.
{"formula": "ErPdBi", "space_group": "F-43m", "property": "the elastic constants, and the bulk, shear and Young's moduli", "method": {"name": "small strains, starting from the crystal as relaxed in revPBE", "program": "our DFT code", "run_in": "revPBE", "as_run": ["Our DFT code strained the relaxed crystal, in revPBE."], "in_general": "The cell is strained slightly along each independent direction, its atoms are relaxed, and the elastic constants are read from the stresses, in the ground state's own method and magnetic order. The moduli are Hill's means for a dense polycrystal at 0 K. They say how a perfect crystal gives at first, and nothing of when it yields or breaks. Our DFT code, VASP or ABINIT gives the forces and stresses, and our own scripts fit the constants to them. Outside our DFT code they also relax the atoms, and they correct VASP's stress for its cutoff.", "caveats": ["Our PAW files hold the 4f electrons of Er in the core, as those of a trivalent ion, so its 4f moments and levels are left out unless a method treats that shell by name."]}, "notes": ["Our DFT code strained the relaxed crystal, in revPBE."], "structure": {"cell": {"a": 6.738}, "sites": [["Er", "4a", 0, 0, 0], ["Pd", "4c", 0.25, 0.25, 0.25], ["Bi", "4b", 0.5, 0.5, 0.5]], "relaxed_in": "revPBE", "starting_structure": "a calculated one from the Materials Project"}, "values": {"bulk_modulus_in_GPa": 76, "shear_modulus_in_GPa": 36, "Young's_modulus_in_GPa": 92}, "notes_on_the_results": {"notes": ["Elastic constants in GPa (atoms relaxed under strains of about 2%): C₁₁ = 119, C₁₂ = 54.1, C₄₄ = 38.0.", "A polycrystal, by Hill's mean: bulk modulus 75.7 GPa, shear modulus 35.6 GPa, Young's modulus 92.4 GPa, Poisson's ratio 0.30."]}, "run_times": {"this_calculation": ["Our DFT code, revPBE relaxation in a fixed cell for the elastic constants, 2 runs (3 atoms, 16×16×16 k-mesh, 4 steps): 17 to 29 s each on 16 vCPUs (AMD EPYC)."]}}